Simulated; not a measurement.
{"material": "PbZr₀.₂₅Ge₀.₇₅O₃/K₀.₅Na₀.₅TaO₃ on K₀.₅Na₀.₅TaO₃(001)", "family": "junctions of perovskite oxides", "design": {"substrate": "K0.5Na0.5TaO3", "face": "001", "first": "PbZr0.25Ge0.75O3", "second": "K0.5Na0.5TaO3"}, "junction": "PbZr₀.₂₅Ge₀.₇₅O₃/K₀.₅Na₀.₅TaO₃ on K₀.₅Na₀.₅TaO₃(001)", "structure": "perovskite", "substrate": "K₀.₅Na₀.₅TaO₃", "face": "(001)", "method": {"program": "dft", "version": "0.2.0 for most permittivities and relaxations of superlattices", "settings": "PAW at 520 eV. Each layer is relaxed in r²SCAN as a strained bulk crystal. Its band edges are those of a dielectric-dependent hybrid, which is PBE0 with its share of exact exchange set once to the inverse of the layer's electronic permittivity in r²SCAN. r²SCAN adds the shifts from a finer k-mesh and from spin–orbit coupling. The potentials at the atoms of an r²SCAN superlattice line up the two layers, whose middles are held while the interfaces relax, and the barriers are the mean of its two interfaces'."}, "check_against_measurements": {"summary": "The barrier for holes was compared with five measured junctions (Schafranek et al., 2011; Treske et al., 2015; Baniecki et al., 2017; Kim et al., 2019; Hoffmann et al., 2026), which are too few for a verdict. Two of the five are photoemission values that their authors think 0.3 and 0.4 eV too small, and two more junctions were left out since laboratories disagree. Its mean error was 0.58 eV in a value, more than the measured values' mean size of 0.34 eV, and 0.43 eV in a change between two junctions, which beats predicting no change (0.73 eV) only through one of the five. Two barriers calculated as 1.1 eV were measured as 0.16 and 0.30 eV, and one calculated as −0.54 eV as 0.15 eV. HSE06, which hadn't been chosen beforehand, did better on the same five, with 0.37 eV in a value and 0.16 eV in a change. The barrier for electrons did worse than predicting no change, with a mean error of 1.2 eV on six junctions, whose values were derived from valence offsets and gaps, or from tunnelling fits that their authors call underestimates (Kim et al., 2017 and 2019; Cho et al., 2021). Alloys and the gaps are unchecked.", "properties": {"barrier for holes": {"bar": "missed, with too few cases, an error in a change of 0.43 eV, against a bar of 0.35 and 0.73 for predicting no change, and an error in a value of 0.58 eV, against a bar of 0.17", "least_change_taken_as_resolved": "0.75 eV"}}, "failed": {"barrier for electrons": "an error in a change of 0.83 eV, against a bar of 0.13 and 0.27 for predicting no change"}}, "warnings": "An alloy is one small ordered cell, the interfaces are undoped, and the atoms don't vibrate. Whether a layer could be grown, or would relax its strain, separate or take another structure, is untested. Each bulk layer keeps a centre of inversion, so a ferroelectric is calculated unpolarised. The superlattice's free planes can polarise. In five junctions with a titanate, barring their moves in the plane changed the r²SCAN line-up by up to 0.05 eV. Relaxed in the DFT code's r²SCAN, eleven alloys' lattice constants lay from 0.1% below to 0.8% above the interpolated ones, so an alloy's strains can be out by that much. Two B cations in equal amounts are in rock-salt order, whose gap may be far from a random alloy's. The layers share an AO plane at one interface and a BO₂ plane at the other, and the barriers are the mean of the two. Those planes leave no charge even where the cations' valences differ, so any electron gas is left out.", "definitions": "The barrier for electrons is the second layer's conduction edge less the first's, and that for holes is the first's valence edge less the second's. Of the four methods, the last is the result, and the only one that the check against measurements speaks of. The substrate only sets the lattice in the plane. Strain is positive under tension, against a lattice that in an alloy is interpolated linearly between calculated ones.", "barriers_from_the_first_layer_into_the_second_eV": {"r²SCAN": {"electrons": -0.278, "holes": 0.522}, "HSE06": {"electrons": -0.257, "holes": 0.713}, "dielectric-dependent hybrid": {"electrons": -0.084, "holes": 0.878}, "that hybrid with spin–orbit coupling": {"electrons": -0.142, "holes": 0.87}}, "calculated_alignment": "staggered (type II)", "layers": [{"material": "PbZr₀.₂₅Ge₀.₇₅O₃", "is_an_ordered_model_of_an_alloy": true, "strains_along_the_cell_vectors_in_the_plane_percent": [0.58, 0.58], "principal_strains_in_the_plane_percent": [0.58, 0.58], "strain_along_the_growth_percent": -0.05, "mean_bonds_A": {"Zr–O": 2.077, "Ge–O": 1.927}, "mean_B_O_B_angles_degrees": {"in the plane": 177.8, "across the plane": 175.9}, "electronic_permittivity_r2scan": 5.9, "share_of_exact_exchange": 0.17, "orbitals_of_the_edges_r2scan": {"valence": {"O 2s": 0.006, "O 2p": 0.677, "Ge 4p": 0.016, "Pb 6s": 0.292, "Pb 6p": 0.007}, "conduction": {"O 2s": 0.122, "O 2p": 0.203, "Zr 5s": 0.022, "Zr 4d": 0.009, "Ge 4s": 0.547, "Pb 6s": 0.009, "Pb 6p": 0.082}}, "gap_eV": {"r²SCAN": 2.492, "HSE06": 3.237, "dielectric-dependent hybrid": 3.294, "that hybrid with spin–orbit coupling": 3.219}, "structure_before_relaxing_A": {"symbols": ["O", "O", "O", "O", "O", "O", "O", "O", "O", "O", "O", "O", "Zr", "Ge", "Ge", "Ge", "Pb", "Pb", "Pb", "Pb"], "cell": [[5.567, 0.0, 0.0], [0.0, 5.567, 0.0], [0.0, 0.0, 7.799974]], "positions": [[1.252575, 1.530925, -0.195016], [4.036075, 1.252575, 0.195016], [1.530925, 4.314425, -0.195016], [4.314425, 4.036075, 0.195016], [0.278326, 0.0, 1.949994], [2.505174, 2.7835, 1.949994], [1.252575, 1.530925, 4.095003], [4.036075, 1.252575, 3.704971], [1.530925, 4.314425, 4.095003], [4.314425, 4.036075, 3.704971], [-0.278326, 0.0, 5.849981], [3.061826, 2.7835, 5.849981], [0.0, 0.0, 0.0], [2.7835, 2.7835, 0.0], [0.0, 0.0, 3.899987], [2.7835, 2.7835, 3.899987], [2.7835, 0.0, 1.949994], [0.0, 2.7835, 1.949994], [2.7835, 0.0, 5.849981], [0.0, 2.7835, 5.849981]]}, "structure_after_relaxing_A": {"symbols": ["O", "O", "O", "O", "O", "O", "O", "O", "O", "O", "O", "O", "Zr", "Ge", "Ge", "Ge", "Pb", "Pb", "Pb", "Pb"], "cell": [[5.567, 0.0, 0.0], [-0.0, 5.567, 0.0], [-0.009401, -0.003627, 7.822955]], "positions": [[1.457407, 1.463109, 7.775926], [4.100074, 1.466541, 0.022409], [1.457525, 4.096832, 7.800547], [4.100192, 4.100265, 0.04703], [0.041738, 0.01517, 2.081697], [2.694796, 2.747316, 2.035715], [1.387346, 1.388025, 3.969034], [4.171469, 1.389349, 3.884326], [1.38613, 4.174024, 3.93863], [4.170253, 4.175348, 3.853921], [5.515861, -0.018796, 5.741258], [2.862803, 2.816058, 5.78724], [0.0, 0.0, -0.0], [2.7835, 2.7835, 0.0], [-0.004701, -0.001813, 3.911478], [2.778799, 2.781687, 3.911478], [2.79792, 0.021896, 2.049401], [0.042236, 2.789691, 2.048362], [2.759679, -0.025523, 5.773554], [-0.051637, 2.773682, 5.774593]]}}, {"material": "K₀.₅Na₀.₅TaO₃", "is_an_ordered_model_of_an_alloy": true, "strains_along_the_cell_vectors_in_the_plane_percent": [0.0, 0.0], "principal_strains_in_the_plane_percent": [0.0, 0.0], "strain_along_the_growth_percent": 1.03, "mean_bonds_A": {"Ta–O": 1.976}, "mean_B_O_B_angles_degrees": {"in the plane": 176.8, "across the plane": 177.8}, "electronic_permittivity_r2scan": 4.76, "share_of_exact_exchange": 0.21, "orbitals_of_the_edges_r2scan": {"valence": {"O 2p": 1.0}, "conduction": {"Ta 5d": 0.999}}, "gap_eV": {"r²SCAN": 2.736, "HSE06": 3.693, "dielectric-dependent hybrid": 4.089, "that hybrid with spin–orbit coupling": 3.946}, "structure_before_relaxing_A": {"symbols": ["O", "O", "O", "O", "O", "O", "O", "O", "O", "O", "O", "O", "Ta", "Ta", "Ta", "Ta", "K", "Na", "K", "Na"], "cell": [[5.567, 0.0, 0.0], [0.0, 5.567, 0.0], [0.0, 0.0, 7.873]], "positions": [[1.252575, 1.530925, -0.196823], [4.036075, 1.252575, 0.196823], [1.530925, 4.314425, -0.196823], [4.314425, 4.036075, 0.196823], [0.278353, 0.0, 1.96825], [2.505147, 2.7835, 1.96825], [1.252575, 1.530925, 4.133323], [4.036075, 1.252575, 3.739677], [1.530925, 4.314425, 4.133323], [4.314425, 4.036075, 3.739677], [-0.278353, 0.0, 5.90475], [3.061853, 2.7835, 5.90475], [0.0, 0.0, 0.0], [2.7835, 2.7835, 0.0], [0.0, 0.0, 3.9365], [2.7835, 2.7835, 3.9365], [2.7835, 0.0, 1.96825], [0.0, 2.7835, 1.96825], [2.7835, 0.0, 5.90475], [0.0, 2.7835, 5.90475]]}, "structure_after_relaxing_A": {"symbols": ["O", "O", "O", "O", "O", "O", "O", "O", "O", "O", "O", "O", "Ta", "Ta", "Ta", "Ta", "K", "Na", "K", "Na"], "cell": [[5.567, 0.0, 0.0], [0.0, 5.567, 0.0], [0.0, 0.0, 7.953786]], "positions": [[1.34385, 1.43965, 7.916644], [4.151273, 1.36775, -0.00194], [1.415727, 4.19925, 7.955727], [4.22315, 4.12735, 0.037143], [0.020175, 0.032599, 1.988447], [2.753797, 2.760869, 1.988447], [1.34385, 1.43965, 4.014036], [4.151273, 1.36775, 3.978834], [1.415727, 4.19925, 3.974953], [4.22315, 4.12735, 3.93975], [5.546825, -0.032599, 5.96534], [2.813203, 2.806131, 5.96534], [-0.0, 0.0, 0.0], [2.7835, 2.7835, 0.0], [-0.0, 0.0, 3.976893], [2.7835, 2.7835, 3.976893], [2.786238, -0.002711, 1.988447], [0.003369, 2.779999, 1.988447], [2.780762, 0.002711, 5.96534], [-0.003369, 2.787001, 5.96534]]}}], "superlattice": {"thicknesses_A": {"K₀.₅Na₀.₅TaO₃": 21.9, "PbZr₀.₂₅Ge₀.₇₅O₃": 25.4}, "atoms_held": [1, 3, 6, 8, 11, 14, 17, 20, 23, 26, 29, 31, 34, 36, 39, 42, 45, 48, 51, 53, 56, 59, 63, 66, 70, 73, 76, 79, 82, 85, 89, 92, 95, 98, 102, 105, 108, 111, 115, 118], "structure_before_relaxing_A": {"symbols": ["O", "O", "O", "O", "O", "O", "O", "O", "O", "O", "O", "O", "O", "O", "O", "O", "O", "O", "O", "O", "O", "O", "O", "O", "O", "O", "O", "O", "O", "O", "O", "O", "O", "Ta", "Ta", "Ta", "Ta", "Ta", "Ta", "Ta", "Ta", "Ta", "Ta", "Ta", "K", "K", "K", "Na", "Na", "Na", "K", "K", "Na", "Na", "Na", "O", "O", "O", "O", "O", "O", "O", "O", "O", "O", "O", "O", "O", "O", "O", "O", "O", "O", "O", "O", "O", "O", "O", "O", "O", "O", "O", "O", "O", "O", "O", "O", "O", "O", "O", "O", "O", "O", "O", "Zr", "Zr", "Zr", "Ge", "Ge", "Ge", "Ge", "Ge", "Ge", "Ge", "Ge", "Ge", "Ge", "Pb", "Pb", "Pb", "Pb", "Pb", "Pb", "Pb", "Pb", "Pb", "Pb", "Pb", "Pb", "Pb"], "cell": [[5.567, 0.0, 0.0], [0.0, 5.567, 0.0], [-0.030553, -0.011788, 47.297515]], "positions": [[1.313297, 1.427862, 47.260373], [1.34385, 1.43965, 7.916644], [1.34385, 1.43965, 15.87043], [4.151273, 1.36775, 7.951846], [4.151273, 1.36775, 15.905632], [1.415727, 4.19925, 0.001941], [1.415727, 4.19925, 7.955727], [1.415727, 4.19925, 15.909513], [4.22315, 4.12735, 7.990929], [4.22315, 4.12735, 15.944715], [0.020175, 0.032599, 1.988447], [0.020175, 0.032599, 9.942233], [0.020175, 0.032599, 17.896019], [2.753797, 2.760869, 1.988447], [2.753797, 2.760869, 9.942233], [2.753797, 2.760869, 17.896019], [1.34385, 1.43965, 4.014036], [1.34385, 1.43965, 11.967822], [1.34385, 1.43965, 19.921608], [4.151273, 1.36775, 3.978834], [4.151273, 1.36775, 11.93262], [4.151273, 1.36775, 19.886406], [1.415727, 4.19925, 3.974953], [1.415727, 4.19925, 11.928739], [1.415727, 4.19925, 19.882525], [4.22315, 4.12735, 3.93975], [4.22315, 4.12735, 11.893536], [4.22315, 4.12735, 19.847322], [5.546825, 5.534401, 5.96534], [5.546825, 5.534401, 13.919126], [2.813203, 2.806131, 5.96534], [2.813203, 2.806131, 13.919126], [2.813203, 2.806131, 21.872912], [0.0, 0.0, -0.0], [0.0, 0.0, 7.953786], [0.0, 0.0, 15.907572], [2.7835, 2.7835, 7.953786], [2.7835, 2.7835, 15.907572], [0.0, 0.0, 3.976893], [0.0, 0.0, 11.930679], [0.0, 0.0, 19.884465], [2.7835, 2.7835, 3.976893], [2.7835, 2.7835, 11.930679], [2.7835, 2.7835, 19.884465], [2.786238, 5.564289, 1.988447], [2.786238, 5.564289, 9.942233], [2.786238, -0.002711, 17.896019], [0.003369, 2.779999, 1.988447], [0.003369, 2.779999, 9.942233], [0.003369, 2.779999, 17.896019], [2.780762, 0.002711, 5.96534], [2.780762, 0.002711, 13.919126], [-0.003369, 2.787001, 5.96534], [-0.003369, 2.787001, 13.919126], [-0.003369, 2.787001, 21.872912], [1.464458, 1.465829, 23.781621], [1.455057, 1.462202, 31.604576], [1.445656, 1.458575, 39.427531], [4.097724, 1.465634, 23.851059], [4.088323, 1.462007, 31.674014], [4.078922, 1.45838, 39.496969], [4.100074, 1.466541, 0.022409], [1.464576, 4.099552, 23.806242], [1.455175, 4.095925, 31.629197], [1.445774, 4.092298, 39.452152], [4.097842, 4.099358, 23.87568], [4.088441, 4.095731, 31.698635], [4.07904, 4.092104, 39.52159], [4.100192, 4.100265, 0.04703], [0.039388, 0.014263, 25.910347], [0.029987, 0.010636, 33.733302], [0.020586, 0.007009, 41.556257], [2.692446, 2.746409, 25.864365], [2.683045, 2.742782, 33.68732], [2.673644, 2.739155, 41.510275], [1.384996, 1.387118, 27.797684], [1.375595, 1.383491, 35.620639], [1.366194, 1.379864, 43.443594], [4.169119, 1.388442, 27.712976], [4.159718, 1.384815, 35.535931], [4.150317, 1.381188, 43.358886], [1.38378, 4.173117, 27.76728], [1.374379, 4.16949, 35.590235], [1.364978, 4.165863, 43.41319], [4.167903, 4.174441, 27.682571], [4.158502, 4.170814, 35.505526], [4.149101, 4.167187, 43.328481], [5.522912, 5.550924, 21.746953], [5.513511, 5.547297, 29.569908], [5.50411, 5.54367, 37.392863], [5.494709, 5.540043, 45.215818], [2.860453, 2.815151, 29.61589], [2.851052, 2.811524, 37.438845], [2.841651, 2.807897, 45.2618], [-0.00235, -0.000907, 23.82865], [-0.011751, -0.004534, 31.651605], [-0.021152, -0.008161, 39.47456], [2.78115, 2.782593, 23.82865], [2.771749, 2.778966, 31.651605], [2.762348, 2.775339, 39.47456], [2.7835, 2.7835, -0.0], [-0.007051, -0.00272, 27.740128], [-0.016452, -0.006347, 35.563083], [-0.025853, -0.009974, 43.386038], [2.776449, 2.78078, 27.740128], [2.767048, 2.777153, 35.563083], [2.757647, 2.773526, 43.386038], [2.79557, 0.020989, 25.878051], [2.786169, 0.017362, 33.701006], [2.776768, 0.013735, 41.523961], [0.039886, 2.788784, 25.877012], [0.030485, 2.785157, 33.699967], [0.021084, 2.78153, 41.522922], [2.76673, 5.544197, 21.779249], [2.757329, 5.54057, 29.602204], [2.747928, 5.536943, 37.425159], [2.738527, 5.533316, 45.248114], [5.513013, 2.772775, 29.603243], [5.503612, 2.769148, 37.426198], [5.494211, 2.765521, 45.249153]]}, "structure_after_relaxing_A": {"symbols": ["O", "O", "O", "O", "O", "O", "O", "O", "O", "O", "O", "O", "O", "O", "O", "O", "O", "O", "O", "O", "O", "O", "O", "O", "O", "O", "O", "O", "O", "O", "O", "O", "O", "Ta", "Ta", "Ta", "Ta", "Ta", "Ta", "Ta", "Ta", "Ta", "Ta", "Ta", "K", "K", "K", "Na", "Na", "Na", "K", "K", "Na", "Na", "Na", "O", "O", "O", "O", "O", "O", "O", "O", "O", "O", "O", "O", "O", "O", "O", "O", "O", "O", "O", "O", "O", "O", "O", "O", "O", "O", "O", "O", "O", "O", "O", "O", "O", "O", "O", "O", "O", "O", "O", "Zr", "Zr", "Zr", "Ge", "Ge", "Ge", "Ge", "Ge", "Ge", "Ge", "Ge", "Ge", "Ge", "Pb", "Pb", "Pb", "Pb", "Pb", "Pb", "Pb", "Pb", "Pb", "Pb", "Pb", "Pb", "Pb"], "cell": [[5.567, 0.0, 0.0], [0.0, 5.567, 0.0], [-0.030553, -0.011788, 47.297515]], "positions": [[1.374274, 1.406445, 47.280357], [1.34385, 1.43965, 7.916644], [1.398371, 1.38476, 15.845376], [4.151273, 1.36775, 7.951846], [4.208174, 1.428131, 15.894505], [1.398815, 4.121295, -0.001077], [1.415727, 4.19925, 7.955727], [1.355975, 4.143537, 15.905857], [4.22315, 4.12735, 7.990929], [4.165389, 4.185352, 15.948934], [0.010674, 0.01686, 1.984744], [0.020175, 0.032599, 9.942233], [0.031264, 0.071429, 17.869921], [2.768085, 2.770463, 1.952771], [2.753797, 2.760869, 9.942233], [2.726678, 2.739855, 17.889828], [1.393693, 1.384067, 3.990669], [1.34385, 1.43965, 11.967822], [1.241169, 1.539485, 19.928919], [4.205441, 1.415744, 3.968575], [4.151273, 1.36775, 11.93262], [4.033195, 1.248417, 19.886722], [1.360989, 4.149339, 3.96432], [1.415727, 4.19925, 11.928739], [1.529651, 4.310645, 19.860992], [4.172228, 4.183411, 3.943913], [4.22315, 4.12735, 11.893536], [4.327045, 4.018382, 19.753045], [5.550492, 5.540309, 5.965652], [5.546825, 5.534401, 13.919126], [2.806194, 2.800758, 5.949311], [2.813203, 2.806131, 13.919126], [2.83649, 2.854814, 21.852716], [-0.009701, -0.007007, 0.067046], [0.0, 0.0, 7.953786], [0.001197, -0.001903, 15.888207], [2.7835, 2.7835, 7.953786], [2.782754, 2.778325, 15.90939], [-0.000494, -0.002939, 4.002665], [-0.0, 0.0, 11.930679], [0.012121, -0.003486, 19.836996], [2.785448, 2.782225, 3.924349], [2.7835, 2.7835, 11.930679], [2.796271, 2.784073, 19.888127], [2.77944, 5.568319, 1.962517], [2.786238, 5.564289, 9.942233], [2.790638, -0.00626, 17.857563], [0.023592, 2.781615, 1.924335], [0.003369, 2.779999, 9.942233], [0.019784, 2.761817, 17.860952], [2.781595, 0.000757, 5.954941], [2.780762, 0.002711, 13.919126], [-0.002584, 2.782717, 5.943744], [-0.003369, 2.787001, 13.919126], [0.021674, 2.811266, 21.960304], [1.478319, 1.465268, 23.766773], [1.455057, 1.462202, 31.604576], [1.451355, 1.460064, 39.460883], [4.108509, 1.480043, 23.784991], [4.088323, 1.462007, 31.674014], [4.064613, 1.449742, 39.499962], [4.140618, 1.408112, -0.003208], [1.44641, 4.086731, 23.835561], [1.455175, 4.095925, 31.629197], [1.437311, 4.076533, 39.471368], [4.045989, 4.15949, 23.887972], [4.088441, 4.095731, 31.698635], [4.080122, 4.087998, 39.485604], [4.160578, 4.125624, 0.029163], [-0.03589, 0.045336, 25.929999], [0.029987, 0.010636, 33.733302], [-0.040373, -0.043132, 41.592274], [2.671951, 2.823163, 25.893778], [2.683045, 2.742782, 33.68732], [2.66983, 2.686798, 41.592678], [1.337311, 1.457448, 27.789386], [1.375595, 1.383491, 35.620639], [1.301559, 1.301263, 43.462379], [4.151203, 1.370219, 27.764615], [4.159718, 1.384815, 35.535931], [4.079159, 1.339548, 43.442289], [1.315744, 4.221957, 27.749904], [1.374379, 4.16949, 35.590235], [1.333193, 4.089334, 43.452136], [4.094053, 4.194267, 27.721038], [4.158502, 4.170814, 35.505526], [4.166366, 4.167959, 43.435511], [5.49603, 5.471332, 21.793997], [5.499289, 5.567406, 29.581988], [5.50411, 5.54367, 37.392863], [5.50363, 5.515148, 45.320472], [2.720006, 2.866396, 29.616734], [2.851052, 2.811524, 37.438845], [2.701449, 2.700654, 45.33241], [0.016221, 0.0154, 23.85121], [-0.011751, -0.004534, 31.651605], [-0.02897, -0.012273, 39.505793], [2.801801, 2.781574, 23.7786], [2.771749, 2.778966, 31.651605], [2.774599, 2.788438, 39.42734], [2.802704, 2.800511, 0.085927], [0.020091, -7.8e-05, 27.755563], [-0.016452, -0.006347, 35.563083], [-0.023828, 0.001767, 43.452421], [2.871495, 2.698116, 27.751127], [2.767048, 2.777153, 35.563083], [2.848095, 2.876991, 43.448112], [2.862578, -0.177211, 25.906505], [2.786169, 0.017362, 33.701006], [2.802876, 0.198341, 41.572834], [0.195877, 2.761843, 25.892408], [0.030485, 2.785157, 33.699967], [0.161689, 2.836086, 41.581457], [2.828211, 5.563701, 22.035869], [2.835468, 5.425979, 29.610891], [2.747928, 5.536943, 37.425159], [2.779, 5.735031, 45.311031], [5.727211, 2.746899, 29.61421], [5.503612, 2.769148, 37.426198], [5.691411, 2.81727, 45.339093]]}}, "run_times": ["r²SCAN relaxation of a strained layer in the DFT code, 4 runs (20 atoms): 34 to 150 s each on 16 vCPUs (AMD EPYC, Intel Xeon).", "r²SCAN bands and permittivity of a strained layer in the DFT code, 2 runs (20 atoms): 63 to 218 s each on 16 vCPUs (AMD EPYC, Intel Xeon).", "r²SCAN, HSE06, dielectric-dependent hybrid and spin–orbit levels of a strained layer in the DFT code, 2 runs (20 atoms): 129 to 172 s each on 16 vCPUs (AMD EPYC, Intel Xeon).", "r²SCAN relaxation of the superlattice (120 atoms): 669 s on 16 vCPUs (Intel Xeon)."]}